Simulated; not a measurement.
{"material": "amorphous Hf₀.₈Mg₀.₂O₁.₈ on monolayer MoS₂", "family": "amorphous insulators on monolayer channels", "design": {"channel": "MoS2", "host": "Hf", "guest": "Mg", "share": 0.2, "nitrogen": 0}, "what": "one periodic stack of amorphous Hf₀.₈Mg₀.₂O₁.₈ and monolayer MoS₂, with two interfaces", "formula": "Hf32Mg8Mo12H8O76S24", "method": "A stack is periodic, with one perfect trigonal prismatic sheet of 12 formula units between the two faces of a film of the insulator. The film was melted and quenched alone by the learned potential PET-MAD, with every mass set to 25 u, and four hydrogens on each face, which extra anions balance (two H₂O in an oxide). Restraints kept it within 21 Å, the anions apart, and each hydrogen on an anion near its face. That potential, with D3's dispersion, laid the sheet on the film and set the stack's height. Then r²SCAN+rVV10 relaxed its atoms for up to about eight steps at Γ, and r²SCAN at one other k-point lined up the sheet and the film's middle by the potentials at their atoms. The insulator's edges are medians over 6 cells of the glass alone, which PET-MAD quenched and r²SCAN relaxed. They are from PBE0 with 1/ε∞ of exact exchange, in one snapshot of PET-MAD's zero-point and 300 K vibrations. The sheet is cut from the 2H crystal, as r²SCAN+rVV10 relaxes that. Its edges are the free sheet's in HSE06, each moved as spin–orbit coupling moves r²SCAN's. The code is our DFT code, but for the crystal, the spin–orbit shifts and the glass's ε∞, which are VASP's.", "check_against_measurements": {"summary": "This method failed its check, against 20 barriers for holes by photoemission on MoS₂ and WS₂ of one or more layers. A change of insulator was 1.31 eV off (root mean square), where 0.5 was allowed and predicting no change gives 1.28. The values were 1.0 eV off, and the worst, one each of TiO₂ and ZnO, 2.5 eV. Three changes of channel on silica were 0.95 eV off, against 0.57. Six conduction edges by internal photoemission were from 0.4 eV too low to 1.4 eV too high. These figures are from before hydrogen was tethered to the anions in the melt. The channel's gap, which the barrier for electrons subtracts, is unchecked, as are the density, the permittivity and the bonds.", "properties": {}}, "caveats": ["The barriers rest on the dipoles of the film's faces, which the potential and the assumed amount of hydrogen set, and the standard errors leave that out. The potential feels no long-range field, and nothing keeps a film unpolarised. So a stack's barriers are for the film's middle, between faces whose own can differ by 2 eV. An insulator that is grown on a sheet may meet it quite differently, and its screening of the sheet's gap isn't included.", "A stack has a gap if r²SCAN gives it over 0.3 eV at its one k-point. The others are averaged in, and the mean is unsound if they are the majority.", "By our own rule, a cell is partly crystallised if its cations' strongest Bragg peak is over half a perfect crystal's. Glassy ones have 0.15 to 0.4 of it, and some lie between.", "The hybrid's gaps of these glasses can miss those of real films by about 2 eV either way. Silica's is 9.9 eV against a measured 8.9 (Afanas'ev and Stesmans, 2000).", "The quick quench leaves defects in some films, such as molecules of water, or silicon with under four anions."], "against_photoemission": "This very pair wasn't compared. In the check's HfO₂ on multilayer MoS₂, the barrier for holes is 0.19 eV above the median of 2 series of measurements (whose values span 0.2 eV). This design may miss by another amount.", "this_stack": {"electron_barrier_ev": 2.616, "hole_barrier_ev": 1.485, "r2scan_gap_at_one_k_point_ev": 2.139}, "mean_of_all_stacks": {"electron_barrier_ev": 2.757, "hole_barrier_ev": 1.343, "percent_with_a_gap": 100.0}, "partly_crystallised": false, "strongest_bragg_peak_of_the_cations": 0.215, "closest_pair_across_without_hydrogen": {"atoms": "S–O", "angstrom": 3.03}, "hydrogens_on_no_anion": 0, "oxygens_with_two_or_more_hydrogens": 0, "quench_ps": 13.8, "structure_from_learned_potential": {"lattice_angstrom": [[11.0, 0.0, 0.0], [-5.5, 9.526, 0.0], [0.0, 0.0, 26.113]], "sites_fractional": [["Mo", 0.1713, 0.6655, 0.0595], ["S", 0.8379, 0.3313, 0.9996], ["S", 0.8378, 0.332, 0.1185], ["Mo", 0.3374, 0.9985, 0.0594], ["S", 0.0057, 0.6662, 0.9999], ["S", 0.0043, 0.6648, 0.1188], ["Mo", 0.171, 0.1648, 0.0591], ["S", 0.8385, 0.8322, 0.0007], ["S", 0.839, 0.8325, 0.119], ["Mo", 0.3383, 0.499, 0.0595], ["S", 0.0045, 0.1649, 0.9997], ["S", 0.006, 0.1661, 0.1189], ["Mo", 0.5047, 0.8327, 0.0603], ["S", 0.1719, 0.4994, 0.9999], ["S", 0.1712, 0.4987, 0.1188], ["Mo", 0.5042, 0.331, 0.0585], ["S", 0.1714, 0.9984, 0.9998], ["S", 0.1718, 0.9997, 0.1189], ["Mo", 0.6714, 0.6649, 0.0597], ["S", 0.3372, 0.3319, 0.9996], ["S", 0.3382, 0.3318, 0.1185], ["Mo", 0.8386, 0.9995, 0.0597], ["S", 0.5061, 0.6679, 0.001], ["S", 0.5049, 0.6652, 0.1196], ["Mo", 0.6708, 0.1649, 0.0592], ["S", 0.3382, 0.8319, 0.0002], ["S", 0.3368, 0.8323, 0.1193], ["Mo", 0.8382, 0.4986, 0.0588], ["S", 0.5041, 0.164, 0.9995], ["S", 0.5043, 0.1656, 0.1184], ["Mo", 0.0059, 0.8323, 0.0596], ["S", 0.6715, 0.4993, 0.9993], ["S", 0.6704, 0.496, 0.1179], ["Mo", 0.0049, 0.3314, 0.0592], ["S", 0.6712, 0.9981, 0.0003], ["S", 0.672, 0.0001, 0.1193], ["Hf", 0.1064, 0.1299, 0.3965], ["O", 0.5194, 0.7643, 0.6836], ["O", 0.1866, 0.985, 0.6771], ["Hf", 0.8651, 0.906, 0.8136], ["O", 0.0252, 0.4049, 0.3247], ["Mg", 0.9356, 0.9102, 0.516], ["Hf", 0.5634, 0.2187, 0.4703], ["Mg", 0.6439, 0.2595, 0.3431], ["O", 0.7428, 0.197, 0.6023], ["O", 0.5615, 0.6103, 0.4143], ["O", 0.3895, 0.4644, 0.6812], ["Hf", 0.2567, 0.8889, 0.4016], ["O", 0.5161, 0.1006, 0.5363], ["Hf", 0.5604, 0.8327, 0.7559], ["O", 0.8803, 0.6366, 0.4047], ["O", 0.6615, 0.5096, 0.7187], ["O", 0.9048, 0.7438, 0.7911], ["O", 0.7965, 0.7682, 0.3386], ["O", 0.9721, 0.2179, 0.4157], ["O", 0.9117, 0.4941, 0.6371], ["O", 0.9631, 0.7483, 0.2737], ["O", 0.0231, 0.9899, 0.7562], ["Hf", 0.3323, 0.7479, 0.6549], ["O", 0.4842, 0.2146, 0.6789], ["O", 0.5732, 0.317, 0.4018], ["O", 0.8566, 0.2329, 0.7169], ["Mg", 0.2444, 0.634, 0.5422], ["Hf", 0.7756, 0.7583, 0.4152], ["O", 0.4402, 0.9666, 0.6447], ["O", 0.19, 0.7409, 0.599], ["O", 0.1419, 0.7887, 0.4707], ["O", 0.7603, 0.8955, 0.7278], ["O", 0.9902, 0.4781, 0.4291], ["Hf", 0.1355, 0.0527, 0.6146], ["O", 0.2479, 0.9783, 0.7777], ["O", 0.1393, 0.9727, 0.3739], ["O", 0.4165, 0.7991, 0.5161], ["O", 0.6943, 0.61, 0.2231], ["O", 0.049, 0.1168, 0.5569], ["Hf", 0.808, 0.0706, 0.4575], ["O", 0.787, 0.9667, 0.5225], ["O", 0.7472, 0.3992, 0.5017], ["Hf", 0.9849, 0.5421, 0.3576], ["O", 0.219, 0.4036, 0.5426], ["O", 0.9624, 0.5788, 0.736], ["Mg", 0.3214, 0.9395, 0.5168], ["O", 0.5139, 0.9824, 0.7536], ["O", 0.9146, 0.7649, 0.6759], ["O", 0.6614, 0.1229, 0.4397], ["Hf", 0.7411, 0.8064, 0.6581], ["O", 0.0771, 0.41, 0.7701], ["O", 0.1763, 0.2387, 0.4651], ["O", 0.9317, 0.9586, 0.441], ["O", 0.0099, 0.3298, 0.6148], ["O", 0.7953, 0.4528, 0.317], ["Hf", 0.6546, 0.5384, 0.5374], ["O", 0.2733, 0.5462, 0.454], ["Hf", 0.4978, 0.5622, 0.8312], ["Hf", 0.9888, 0.4322, 0.6974], ["O", 0.9921, 0.0798, 0.3297], ["Hf", 0.3808, 0.0201, 0.7144], ["O", 0.5505, 0.469, 0.3161], ["Hf", 0.8721, 0.3925, 0.5664], ["Mg", 0.9966, 0.9022, 0.3191], ["O", 0.6485, 0.6169, 0.615], ["O", 0.999, 0.8647, 0.58], ["O", 0.8974, 0.2388, 0.5163], ["O", 0.3529, 0.3863, 0.7972], ["Mg", 0.8889, 0.2718, 0.7951], ["Hf", 0.866, 0.1027, 0.5833], ["O", 0.8782, 0.5926, 0.5569], ["O", 0.9329, 0.0241, 0.6485], ["O", 0.2331, 0.7989, 0.7106], ["O", 0.7852, 0.3656, 0.8134], ["O", 0.5573, 0.6446, 0.516], ["O", 0.7225, 0.1347, 0.3351], ["Mg", 0.577, 0.9844, 0.3802], ["O", 0.6506, 0.52, 0.8323], ["O", 0.2764, 0.2933, 0.3692], ["O", 0.8822, 0.095, 0.7983], ["O", 0.405, 0.8251, 0.4078], ["Hf", 0.9146, 0.2049, 0.3108], ["Hf", 0.9525, 0.1112, 0.7212], ["O", 0.4216, 0.5486, 0.8985], ["Mg", 0.5448, 0.7699, 0.5644], ["Hf", 0.4724, 0.4171, 0.3831], ["O", 0.8961, 0.18, 0.2373], ["O", 0.6095, 0.3666, 0.5952], ["O", 0.4829, 0.3583, 0.5028], ["Hf", 0.9961, 0.7033, 0.616], ["O", 0.6507, 0.7838, 0.8183], ["O", 0.1334, 0.2717, 0.6952], ["O", 0.8122, 0.6995, 0.4889], ["Hf", 0.06, 0.8254, 0.7347], ["Hf", 0.089, 0.3801, 0.4716], ["O", 0.0479, 0.5131, 0.5229], ["O", 0.2973, 0.276, 0.6097], ["O", 0.1978, 0.5414, 0.6811], ["Hf", 0.4608, 0.7142, 0.4535], ["Hf", 0.9497, 0.6112, 0.4747], ["O", 0.9423, 0.9379, 0.881], ["Hf", 0.7823, 0.5368, 0.7778], ["Hf", 0.5366, 0.4225, 0.6609], ["Hf", 0.5484, 0.1564, 0.6074], ["O", 0.2657, 0.0683, 0.5565], ["Hf", 0.2638, 0.4436, 0.7458], ["Hf", 0.7459, 0.5985, 0.2932], ["O", 0.441, 0.0443, 0.3483], ["O", 0.6696, 0.8816, 0.4212], ["O", 0.3666, 0.0578, 0.4524], ["Hf", 0.2809, 0.2563, 0.5283], ["Hf", 0.2253, 0.413, 0.6232], ["O", 0.1487, 0.7277, 0.3532], ["O", 0.6932, 0.9093, 0.609], ["O", 0.3565, 0.6261, 0.6007], ["O", 0.4036, 0.6405, 0.7767], ["H", 0.0189, 0.7378, 0.2478], ["H", 0.8594, 0.2056, 0.2087], ["H", 0.4151, 0.008, 0.314], ["H", 0.7549, 0.6784, 0.1984], ["H", 0.7155, 0.3346, 0.8401], ["H", 0.9325, 0.9097, 0.9161], ["H", 0.3376, 0.4851, 0.9165], ["H", 0.2272, 0.0477, 0.791]]}, "structure_after_r2scan": {"lattice_angstrom": [[11.0, 0.0, 0.0], [-5.5, 9.526, 0.0], [0.0, 0.0, 26.113]], "sites_fractional": [["Mo", 0.2279, 0.6365, 0.0595], ["S", 0.8946, 0.3026, 0.9996], ["S", 0.8941, 0.3032, 0.1188], ["Mo", 0.3945, 0.9694, 0.0594], ["S", 0.0617, 0.637, 0.9996], ["S", 0.0611, 0.6361, 0.1193], ["Mo", 0.2279, 0.1366, 0.0596], ["S", 0.8947, 0.803, 0.0002], ["S", 0.8948, 0.8032, 0.1194], ["Mo", 0.3952, 0.4701, 0.0594], ["S", 0.0612, 0.1362, 0.9998], ["S", 0.0613, 0.1363, 0.1196], ["Mo", 0.5615, 0.8028, 0.0593], ["S", 0.227, 0.4689, 0.0003], ["S", 0.2281, 0.4697, 0.1193], ["Mo", 0.5612, 0.3029, 0.0592], ["S", 0.2279, 0.9699, 0.9997], ["S", 0.2284, 0.97, 0.1194], ["Mo", 0.7275, 0.6356, 0.0597], ["S", 0.3944, 0.3033, 0.9995], ["S", 0.3951, 0.3035, 0.1193], ["Mo", 0.8946, 0.9702, 0.0597], ["S", 0.5628, 0.6365, 0.9999], ["S", 0.5607, 0.6364, 0.1192], ["Mo", 0.7275, 0.1358, 0.0594], ["S", 0.3946, 0.8027, 0.9995], ["S", 0.3948, 0.8029, 0.1193], ["Mo", 0.8946, 0.4699, 0.0591], ["S", 0.561, 0.1359, 0.9995], ["S", 0.5611, 0.1362, 0.1192], ["Mo", 0.0619, 0.8032, 0.0596], ["S", 0.7277, 0.4697, 0.9994], ["S", 0.7279, 0.4684, 0.119], ["Mo", 0.061, 0.3023, 0.0597], ["S", 0.7282, 0.9696, 0.9996], ["S", 0.7275, 0.9696, 0.1194], ["Hf", 0.0919, 0.1352, 0.3966], ["O", 0.5016, 0.7751, 0.6828], ["O", 0.1681, 0.9936, 0.6769], ["Hf", 0.845, 0.914, 0.813], ["O", 0.0154, 0.4172, 0.3262], ["Mg", 0.9174, 0.9173, 0.5156], ["Hf", 0.5459, 0.2264, 0.47], ["Mg", 0.6271, 0.2635, 0.3433], ["O", 0.7243, 0.2051, 0.6008], ["O", 0.5463, 0.6181, 0.4143], ["O", 0.3708, 0.4739, 0.6813], ["Hf", 0.2413, 0.8954, 0.4025], ["O", 0.4979, 0.1085, 0.5362], ["Hf", 0.5424, 0.8431, 0.7549], ["O", 0.8655, 0.6455, 0.4044], ["O", 0.6407, 0.5177, 0.7183], ["O", 0.8838, 0.7513, 0.7909], ["O", 0.7797, 0.7731, 0.3378], ["O", 0.956, 0.2257, 0.4131], ["O", 0.898, 0.5055, 0.6368], ["O", 0.9517, 0.7483, 0.2768], ["O", 0.0049, 0.9984, 0.7564], ["Hf", 0.3132, 0.757, 0.6545], ["O", 0.4649, 0.2242, 0.6786], ["O", 0.5559, 0.3244, 0.4014], ["O", 0.8377, 0.2407, 0.717], ["Mg", 0.2275, 0.6438, 0.5409], ["Hf", 0.7592, 0.7663, 0.4144], ["O", 0.4215, 0.9758, 0.6444], ["O", 0.1738, 0.7522, 0.5976], ["O", 0.1261, 0.7947, 0.4714], ["O", 0.7426, 0.9033, 0.7278], ["O", 0.9727, 0.4849, 0.4292], ["Hf", 0.1179, 0.0639, 0.6151], ["O", 0.2294, 0.9866, 0.7773], ["O", 0.1242, 0.9782, 0.374], ["O", 0.4018, 0.8075, 0.5158], ["O", 0.6896, 0.5987, 0.2204], ["O", 0.0329, 0.1275, 0.5571], ["Hf", 0.7924, 0.0801, 0.4566], ["O", 0.771, 0.9759, 0.5215], ["O", 0.7309, 0.4074, 0.5017], ["Hf", 0.9702, 0.5516, 0.3581], ["O", 0.2021, 0.412, 0.5423], ["O", 0.9397, 0.583, 0.7368], ["Mg", 0.3023, 0.9485, 0.5176], ["O", 0.4921, 0.9894, 0.7528], ["O", 0.8968, 0.7732, 0.676], ["O", 0.6433, 0.1297, 0.44], ["Hf", 0.7244, 0.8152, 0.6578], ["O", 0.0584, 0.4188, 0.7699], ["O", 0.1559, 0.2436, 0.4654], ["O", 0.9159, 0.9659, 0.4404], ["O", 0.9918, 0.3376, 0.6144], ["O", 0.7786, 0.4579, 0.318], ["Hf", 0.6381, 0.5459, 0.5371], ["O", 0.257, 0.5538, 0.4537], ["Hf", 0.4779, 0.5766, 0.8312], ["Hf", 0.9698, 0.4405, 0.6976], ["O", 0.9782, 0.0853, 0.3301], ["Hf", 0.3612, 0.0303, 0.7132], ["O", 0.5345, 0.4795, 0.3156], ["Hf", 0.8564, 0.4016, 0.5663], ["Mg", 0.981, 0.9068, 0.3195], ["O", 0.6309, 0.6255, 0.6148], ["O", 0.9794, 0.8742, 0.5805], ["O", 0.8818, 0.2472, 0.5152], ["O", 0.3315, 0.3983, 0.7992], ["Mg", 0.8702, 0.2809, 0.7952], ["Hf", 0.8481, 0.1108, 0.5825], ["O", 0.863, 0.6026, 0.5568], ["O", 0.9148, 0.0328, 0.6486], ["O", 0.2109, 0.8058, 0.7095], ["O", 0.7622, 0.3722, 0.8127], ["O", 0.5404, 0.6515, 0.5161], ["O", 0.7103, 0.1428, 0.337], ["Mg", 0.5615, 0.9905, 0.3797], ["O", 0.629, 0.5318, 0.8319], ["O", 0.2612, 0.2997, 0.3696], ["O", 0.865, 0.1041, 0.7986], ["O", 0.3902, 0.8339, 0.4084], ["Hf", 0.9047, 0.2162, 0.3151], ["Hf", 0.9349, 0.1198, 0.7211], ["O", 0.4081, 0.5788, 0.899], ["Mg", 0.5264, 0.7752, 0.5646], ["Hf", 0.4567, 0.4257, 0.3825], ["O", 0.8903, 0.1998, 0.2408], ["O", 0.5919, 0.3751, 0.595], ["O", 0.4655, 0.366, 0.5026], ["Hf", 0.9804, 0.714, 0.6157], ["O", 0.6311, 0.7951, 0.8177], ["O", 0.1144, 0.2803, 0.6953], ["O", 0.7944, 0.7064, 0.4883], ["Hf", 0.0407, 0.8331, 0.7349], ["Hf", 0.0721, 0.3877, 0.4708], ["O", 0.0311, 0.5209, 0.5226], ["O", 0.2795, 0.286, 0.6102], ["O", 0.1785, 0.5507, 0.6808], ["Hf", 0.4453, 0.722, 0.4535], ["Hf", 0.9323, 0.6183, 0.4747], ["O", 0.9191, 0.9429, 0.8816], ["Hf", 0.7602, 0.5449, 0.7778], ["Hf", 0.5168, 0.4312, 0.6601], ["Hf", 0.5302, 0.1657, 0.6067], ["O", 0.2486, 0.0778, 0.5575], ["Hf", 0.2458, 0.4534, 0.7457], ["Hf", 0.7306, 0.6014, 0.2933], ["O", 0.4264, 0.0525, 0.3483], ["O", 0.6542, 0.8895, 0.4209], ["O", 0.3474, 0.0669, 0.4528], ["Hf", 0.2629, 0.265, 0.5282], ["Hf", 0.2063, 0.4224, 0.6227], ["O", 0.1362, 0.735, 0.3538], ["O", 0.6771, 0.9169, 0.6082], ["O", 0.3368, 0.6347, 0.6004], ["O", 0.3856, 0.6508, 0.7753], ["H", 0.0169, 0.7368, 0.2559], ["H", 0.9088, 0.2644, 0.2133], ["H", 0.3962, 0.0167, 0.3141], ["H", 0.7583, 0.6623, 0.1963], ["H", 0.6909, 0.3372, 0.8388], ["H", 0.9158, 0.8936, 0.9123], ["H", 0.3197, 0.5199, 0.9155], ["H", 0.2086, 0.0559, 0.7909]]}, "definitions": "The barrier for holes is the channel's valence edge less the insulator's, and that for electrons is the insulator's conduction edge less the channel's. By our own rule, the glass's valence edge passes over one filled level for every 20 anions, which in oxides usually puts it 0.2 to 0.7 eV under the highest, and with nitrogen can put it further. Its conduction edge passes over up to as many empty levels that are spread over fewer than ten atoms.", "run_times": ["r²SCAN and HSE06 on the channel in our DFT code, 2 runs (3 to 12 atoms): 8 to 30 s each on 16 vCPUs (AMD EPYC, Intel Xeon).", "melt, quench and vibrations of the glass with PET-MAD, 6 runs (98 atoms): 1,162 to 2,651 s each on 4 vCPUs (AMD EPYC, Intel Xeon).", "r²SCAN relaxation of the glass in our DFT code, 6 runs (98 atoms): 187 to 298 s each on 16 vCPUs (AMD EPYC).", "levels of the glass in our DFT code, once with HSE06 and twice with dielectric-dependent PBE0, 6 runs (98 atoms): 358 to 426 s each on 16 vCPUs (AMD EPYC).", "melt and quench of the film with PET-MAD, 16 runs (124 atoms): 1,850 to 2,844 s each on 4 vCPUs (AMD EPYC).", "relaxation of the sheet on the film with PET-MAD and D3, 16 runs (160 atoms): 450 to 684 s each on 4 vCPUs (AMD EPYC).", "r²SCAN+rVV10 relaxation of the stack in our DFT code, 16 runs (160 atoms): 81 to 270 s each on 16 vCPUs (AMD EPYC, Intel Xeon)."]}